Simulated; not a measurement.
{"material": "amorphous Fe₆₄B₂₆Ta₁₀", "nominal_atomic_percent": {"B": 26.0, "Fe": 64.0, "Ta": 10.0}, "how_its_cells_were_made": "The learned potential PET-OMat-S 1.0 cooled 4 melts of about 100 atoms (starting temperature 3300 to 3800 K) at 91 to 110 K/ps, with its pressure corrected to DFT's, to 45% of their starting temperature, and then to 300 K in a few ps. VASP, in r²SCAN at one k-point, with collinear spin from a ferromagnetic start, then relaxed each glass's atoms and volume at 0 K. So fast a quench leaves more disorder than a real glass has, and the composition may really crystallise or unmix.", "cell": "Number 2 of 4. One cell's values scatter about the glass's.", "atoms_in_the_cell": {"B": 26, "Fe": 64, "Ta": 10}, "structure": {"method": "A learned potential's quench, relaxed in r²SCAN by VASP.", "cubic_cell_side_angstrom": 10.221, "positions_angstrom": {"B": [[9.54, 5.79, 6.39], [4.3, 4.37, 1.36], [2.37, 7.54, 2.4], [0.15, 0.44, 4.61], [8.44, 2.87, 7.89], [3.66, 1.27, 0.82], [0.54, 8.03, 9.15], [6.84, 5.68, 9.26], [6.9, 0.33, 3.86], [6.65, 7.39, 6.31], [5.78, 4.26, 5.25], [5.57, 10.01, 8.65], [8.77, 8.79, 0.91], [1.85, 0.52, 4.39], [5.52, 10.13, 5.17], [7.17, 0.81, 5.54], [9.39, 1.85, 8.96], [6.71, 2.51, 0.33], [5.27, 8.4, 5.87], [0.83, 6.59, 2.2], [2.92, 0.99, 7.49], [0.12, 3.46, 4.2], [4.66, 2.96, 5.95], [1.62, 9.34, 9.72], [3.13, 4.67, 0.09], [4.57, 3.7, 7.65]], "Fe": [[5.65, 0.74, 0.37], [3.38, 7.36, 6.2], [2.83, 5.51, 2.01], [6.89, 9.5, 6.93], [9.16, 3.68, 5.89], [2.51, 2.69, 9.18], [6.9, 2.86, 6.41], [1.63, 0.7, 0.87], [9.0, 7.78, 2.76], [9.7, 6.91, 0.27], [0.97, 7.08, 6.1], [0.42, 6.12, 8.28], [4.62, 3.03, 10.01], [3.84, 4.88, 5.8], [7.15, 6.35, 3.3], [7.15, 1.32, 8.68], [7.51, 5.59, 5.59], [5.71, 2.09, 4.4], [9.69, 9.83, 9.53], [0.29, 2.42, 0.42], [9.84, 5.72, 4.2], [10.02, 8.79, 7.19], [4.88, 5.81, 10.09], [2.53, 6.26, 4.16], [3.17, 9.29, 1.53], [0.44, 3.45, 7.98], [5.11, 10.2, 2.8], [8.34, 1.12, 0.48], [3.66, 8.93, 4.34], [2.26, 8.35, 7.99], [3.63, 1.08, 5.39], [7.21, 7.11, 0.58], [0.67, 8.66, 1.25], [4.88, 4.71, 3.41], [1.7, 9.9, 6.27], [6.43, 3.69, 8.76], [3.5, 10.19, 9.32], [6.56, 8.46, 4.26], [1.02, 4.9, 0.18], [4.24, 9.7, 6.97], [9.02, 5.5, 1.96], [5.21, 6.51, 4.95], [0.89, 4.39, 2.56], [9.51, 0.2, 2.31], [7.1, 1.73, 2.34], [7.31, 9.23, 9.59], [4.89, 1.67, 7.76], [7.39, 3.92, 3.85], [9.05, 3.08, 2.24], [5.17, 8.68, 0.37], [5.75, 5.44, 7.27], [2.76, 2.94, 6.83], [1.22, 4.68, 5.85], [7.12, 9.29, 2.01], [8.73, 7.59, 5.43], [0.95, 2.12, 5.59], [2.55, 3.02, 1.36], [8.67, 1.82, 4.35], [4.92, 2.53, 2.13], [0.84, 1.85, 3.03], [3.09, 1.04, 2.89], [1.12, 0.85, 8.4], [8.24, 4.86, 7.7], [8.63, 9.62, 4.57]], "Ta": [[8.8, 4.14, 9.92], [9.16, 0.98, 6.8], [2.87, 5.34, 8.09], [2.57, 7.16, 0.06], [4.8, 7.26, 2.4], [2.81, 3.3, 4.07], [5.17, 7.66, 8.31], [8.19, 7.25, 8.12], [0.92, 8.54, 3.93], [6.57, 4.58, 1.37]]}}, "density": {"method": "The volume that VASP's r²SCAN gave after the learned potential's quench.", "known_error": "Against 31 measured amorphous metals it was 3% high on average, and its root-mean-square error in a change was 9%.", "g_per_cm3": 8.81}}